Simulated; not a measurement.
{"formula": "Nb4FeBi2", "space_group": "I4/mcm", "property": "altermagnetism and spin splitting", "method": {"name": "r²SCAN", "program": "dft", "known_error": "Its classing of a given order agreed with a second analysis for all 137 antiferromagnets in our tests, so it is as sure as the calculated order and structure."}, "notes": ["The values leave out spin–orbit coupling.", "The remaining notes are on the crystal's structure and ground state.", "r²SCAN puts the magnetic metals Cr, Fe and Co too low in energy beside many of their compounds, so one that has been made can seem unstable, most of all where that element is among its competing phases.", "r²SCAN can give a metal moments that are too large, or that the real one lacks, and can choose the wrong order."], "structure": {"cell": {"a": 10.742, "c": 4.901}, "sites": [["Nb", "16k", 0.0844, 0.1993, 0], ["Fe", "4a", 0, 0, 0.25], ["Bi", "8h", 0.1398, 0.6398, 0]], "relaxed_in": "r²SCAN", "starting_structure": "a calculated one, made by putting other elements into a structure from the Materials Project or the Crystallography Open Database and relaxing it with the learned potential PET-OMat"}, "values": {"is_altermagnet": false, "largest_spin_moment_within_a_sphere_μB": 2.45}, "ground_state": {"method": "r²SCAN", "program": "dft", "energy_above_hull_meV_per_atom": 29, "magnetic_order": "antiferromagnetic"}, "notes_on_the_results": {"notes": ["In the calculated order, spins are opposed in all of the Fe–Fe pairs at 2.45 Å. The real crystal's pattern can be another.", "It isn't an altermagnet, since an inversion takes one spin's atoms to the other's, which makes the two spins' bands the same at every k-point. None of the orders that were searched is one."]}}